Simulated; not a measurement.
{"material": "amorphous Ta₀.₈Hf₀.₂O₂.₄ on 4H-SiC", "family": "amorphous insulators on GaN and silicon carbide", "design": {"channel": "4H-SiC", "host": "Ta", "guest": "Hf", "share": 0.2, "nitrogen": 0}, "what": "one cell of amorphous Ta₀.₈Hf₀.₂O₂.₄", "formula": "Hf6Ta24O72", "method": "Quenched from the melt with the learned potential PET-MAD, which also gave the vibrations, and relaxed with its cell in r²SCAN (our DFT code). The gap with vibrations is from one snapshot, so its difference from the gap at rest is noisy. A gap is at Γ. It passes over one filled level for every 20 anions, and up to as many empty ones that are spread over fewer than ten atoms. The optical permittivity is from r²SCAN in VASP.", "check_against_measurements": {"summary": "Barriers for holes were compared with 18 photoemission values from three groups, mostly of simple oxides on GaN. A change of insulator within one group's values was 0.63 eV off, against 1.03 eV for predicting no change, but among the metal oxides alone it was hardly better than predicting no change. Barriers for electrons failed the same check (1.6 eV off, no better than no change), and oxynitrides, the interface's own dipole and the other properties are unchecked.", "properties": {"barrier for holes": {"bar": "missed, with an error in a change of 0.63 eV, where 0.5 was allowed and predicting no change gives 1.03", "least_change_taken_as_resolved": "0.65 eV"}}, "failed": {"barrier for electrons": "an error in a change of 1.63 eV, against a bar of 0.50 and 1.60 for predicting no change"}}, "known_limit": "Against 12 measured cases on GaN and SiC, ten of this method's conduction edges were within about 0.8 eV, as often high as low. MgO's was about 3 eV too low, and that of an oxide of Al and Ti 1.5 eV too high. So a change in the barrier for electrons between insulators was no better than predicting none.", "caveats": ["By our own rule, a cell is partly crystallised if its cations' strongest Bragg peak is over half a perfect crystal's. Glassy ones have 0.15 to 0.4 of it, and some lie between.", "The hybrid's gaps of these glasses can miss those of real films by about 2 eV either way. Silica's is 9.9 eV against a measured 8.9 (Afanas'ev and Stesmans, 2000), and MgO's barriers on GaN are 2.3 eV for holes and 0.1 for electrons, against a measured 1.2 and 2.8 (Supardan and colleagues, 2019)."], "quench_ps": 13.8, "partly_crystallised": false, "density_g_cm3": 6.773, "optical_permittivity_zz": 3.554, "gap_ev": {"r2scan": 4.284, "hse06": 5.36, "dielectric_dependent_pbe0": 6.425, "dielectric_dependent_pbe0_with_vibrations": 5.999}, "cations": {"Hf": {"anions_around": 5.5, "median_bond_angstrom": 2.052}, "Ta": {"anions_around": 5.458, "median_bond_angstrom": 1.936}}, "largest_force_left_ev_angstrom": 0.025, "structure_from_learned_potential": {"lattice_angstrom": [[11.709, 0.0, 0.0], [0.0, 11.709, 0.0], [0.0, 0.0, 11.709]], "sites_fractional": [["Hf", 0.0904, 0.1407, 0.1851], ["O", 0.8992, 0.5516, 0.4248], ["Ta", 0.8484, 0.5437, 0.0125], ["O", 0.4376, 0.5076, 0.3718], ["Ta", 0.3748, 0.2306, 0.1888], ["O", 0.1981, 0.5469, 0.1483], ["O", 0.3696, 0.3938, 0.209], ["Ta", 0.3234, 0.5558, 0.2495], ["O", 0.4115, 0.6554, 0.1725], ["O", 0.7622, 0.0784, 0.7954], ["O", 0.0023, 0.294, 0.8687], ["Ta", 0.879, 0.0295, 0.3785], ["O", 0.598, 0.9405, 0.9121], ["O", 0.8308, 0.326, 0.7242], ["O", 0.241, 0.5742, 0.8828], ["Ta", 0.3838, 0.4748, 0.8425], ["Ta", 0.509, 0.8648, 0.199], ["Ta", 0.1415, 0.7852, 0.3464], ["Hf", 0.2979, 0.9162, 0.7289], ["Hf", 0.9163, 0.8117, 0.1178], ["O", 0.8352, 0.6087, 0.8344], ["O", 0.8352, 0.6669, 0.1176], ["O", 0.8635, 0.4169, 0.1109], ["O", 0.3758, 0.1684, 0.0444], ["O", 0.2448, 0.7715, 0.0466], ["O", 0.8132, 0.282, 0.5027], ["O", 0.2435, 0.6624, 0.3478], ["O", 0.5365, 0.4037, 0.7847], ["O", 0.0322, 0.2584, 0.0901], ["Hf", 0.6976, 0.4904, 0.7881], ["O", 0.5525, 0.2729, 0.4195], ["O", 0.511, 0.163, 0.8557], ["Ta", 0.9966, 0.0121, 0.6262], ["Ta", 0.5761, 0.1314, 0.3448], ["O", 0.3693, 0.294, 0.6011], ["O", 0.4097, 0.1002, 0.2817], ["O", 0.4297, 0.8508, 0.3351], ["Ta", 0.195, 0.6005, 0.7075], ["Ta", 0.9057, 0.2991, 0.9964], ["O", 0.8348, 0.0409, 0.5496], ["Ta", 0.4712, 0.2511, 0.7238], ["O", 0.3604, 0.108, 0.7035], ["O", 0.1737, 0.9115, 0.862], ["Ta", 0.798, 0.4382, 0.4973], ["O", 0.8451, 0.7012, 0.5994], ["O", 0.3668, 0.9732, 0.8895], ["O", 0.5985, 0.983, 0.2392], ["O", 0.8315, 0.1612, 0.0051], ["O", 0.6258, 0.0997, 0.043], ["Ta", 0.2452, 0.9193, 0.9999], ["O", 0.2227, 0.2207, 0.2398], ["O", 0.2685, 0.1196, 0.4559], ["O", 0.9589, 0.1575, 0.6836], ["O", 0.3393, 0.3276, 0.8331], ["O", 0.7359, 0.8163, 0.7892], ["Ta", 0.9892, 0.6164, 0.5449], ["O", 0.9542, 0.8914, 0.721], ["O", 0.6066, 0.2163, 0.6519], ["O", 0.1457, 0.0091, 0.0916], ["Ta", 0.7419, 0.0319, 0.9446], ["Ta", 0.8746, 0.7439, 0.7459], ["O", 0.8333, 0.9204, 0.0115], ["O", 0.0567, 0.7688, 0.219], ["O", 0.946, 0.4584, 0.6022], ["O", 0.5095, 0.04, 0.4595], ["O", 0.5423, 0.2564, 0.2162], ["O", 0.3241, 0.9112, 0.5528], ["O", 0.026, 0.6651, 0.71], ["Ta", 0.5536, 0.6114, 0.0682], ["O", 0.1053, 0.4576, 0.7512], ["Ta", 0.4859, 0.0596, 0.9713], ["Hf", 0.7782, 0.1818, 0.6505], ["O", 0.6863, 0.4539, 0.3794], ["Ta", 0.5485, 0.4085, 0.3138], ["O", 0.2377, 0.7545, 0.7109], ["Ta", 0.2531, 0.1793, 0.6001], ["O", 0.0408, 0.7534, 0.4648], ["O", 0.7345, 0.1087, 0.3585], ["O", 0.7956, 0.4054, 0.9153], ["Ta", 0.0046, 0.3411, 0.712], ["O", 0.4111, 0.9395, 0.0905], ["O", 0.2177, 0.9246, 0.3336], ["Ta", 0.3577, 0.9793, 0.4194], ["O", 0.5966, 0.6312, 0.7704], ["O", 0.5841, 0.4935, 0.179], ["O", 0.3465, 0.5382, 0.6969], ["O", 0.4602, 0.8442, 0.7327], ["O", 0.125, 0.2731, 0.6178], ["O", 0.5056, 0.7341, 0.9576], ["O", 0.6771, 0.5711, 0.9759], ["Hf", 0.1399, 0.6329, 0.012], ["O", 0.6087, 0.7466, 0.1575], ["O", 0.4468, 0.513, 0.986], ["Ta", 0.5733, 0.7819, 0.8212], ["O", 0.9693, 0.134, 0.3015], ["O", 0.8751, 0.9125, 0.2734], ["O", 0.158, 0.0346, 0.6555], ["O", 0.0166, 0.9816, 0.4679], ["O", 0.0039, 0.5318, 0.9786], ["O", 0.0183, 0.7578, 0.9964], ["O", 0.7116, 0.4903, 0.618], ["O", 0.1473, 0.5729, 0.553]]}, "structure_after_r2scan": {"lattice_angstrom": [[11.6, 0.224, -0.007], [0.224, 11.329, -0.071], [-0.007, -0.071, 12.254]], "sites_fractional": [["Hf", 0.0947, 0.138, 0.2029], ["O", 0.9256, 0.5118, 0.4322], ["Ta", 0.8699, 0.5609, 0.9882], ["O", 0.4497, 0.5471, 0.3677], ["Ta", 0.3747, 0.2456, 0.1879], ["O", 0.2134, 0.5666, 0.1473], ["O", 0.3752, 0.4124, 0.2318], ["Ta", 0.3297, 0.5893, 0.2564], ["O", 0.4207, 0.6844, 0.1765], ["O", 0.7549, 0.0595, 0.7855], ["O", 0.0005, 0.2716, 0.8731], ["Ta", 0.8764, 0.0481, 0.3734], ["O", 0.5941, 0.9259, 0.9007], ["O", 0.8146, 0.3129, 0.7361], ["O", 0.2559, 0.5625, 0.8819], ["Ta", 0.4226, 0.487, 0.8416], ["Ta", 0.5123, 0.8661, 0.2077], ["Ta", 0.1216, 0.8181, 0.367], ["Hf", 0.2833, 0.9125, 0.7312], ["Hf", 0.926, 0.8386, 0.1176], ["O", 0.8305, 0.5961, 0.818], ["O", 0.8708, 0.6841, 0.0985], ["O", 0.9228, 0.4351, 0.0772], ["O", 0.3858, 0.181, 0.0479], ["O", 0.2776, 0.7682, 0.9968], ["O", 0.8063, 0.2761, 0.5161], ["O", 0.2382, 0.6933, 0.3446], ["O", 0.5574, 0.3755, 0.7879], ["O", 0.9876, 0.2066, 0.1021], ["Hf", 0.707, 0.4642, 0.7797], ["O", 0.537, 0.2912, 0.4164], ["O", 0.5069, 0.1373, 0.8555], ["Ta", 0.9894, 0.9944, 0.6115], ["Ta", 0.5692, 0.1428, 0.3427], ["O", 0.3615, 0.2874, 0.6174], ["O", 0.3995, 0.1175, 0.2824], ["O", 0.4332, 0.854, 0.3412], ["Ta", 0.1982, 0.5835, 0.723], ["Ta", 0.9027, 0.2888, 0.9911], ["O", 0.8351, 0.0378, 0.5361], ["Ta", 0.4646, 0.234, 0.7366], ["O", 0.3453, 0.0948, 0.7109], ["O", 0.1429, 0.9312, 0.8421], ["Ta", 0.796, 0.4352, 0.5017], ["O", 0.8444, 0.6762, 0.5796], ["O", 0.3409, 0.9696, 0.9006], ["O", 0.5976, 0.9898, 0.2539], ["O", 0.7912, 0.1765, 0.9784], ["O", 0.6137, 0.0745, 0.0436], ["Ta", 0.2006, 0.913, 0.9809], ["O", 0.2127, 0.2512, 0.2095], ["O", 0.2684, 0.1308, 0.4596], ["O", 0.9516, 0.1408, 0.6797], ["O", 0.3627, 0.3369, 0.8355], ["O", 0.7134, 0.7868, 0.7596], ["Ta", 0.0075, 0.5903, 0.5458], ["O", 0.9376, 0.8776, 0.7013], ["O", 0.5962, 0.1966, 0.6518], ["O", 0.154, 0.0149, 0.1002], ["Ta", 0.7296, 0.0279, 0.9325], ["Ta", 0.8635, 0.7259, 0.7188], ["O", 0.8383, 0.9251, 0.9962], ["O", 0.0404, 0.7962, 0.2451], ["O", 0.9357, 0.445, 0.6207], ["O", 0.5051, 0.0522, 0.4559], ["O", 0.5459, 0.2636, 0.2189], ["O", 0.3288, 0.9093, 0.5545], ["O", 0.0213, 0.6502, 0.7025], ["Ta", 0.565, 0.6176, 0.0729], ["O", 0.1008, 0.4405, 0.7655], ["Ta", 0.4693, 0.0465, 0.9794], ["Hf", 0.7666, 0.1676, 0.6531], ["O", 0.6909, 0.4585, 0.3836], ["Ta", 0.5487, 0.4243, 0.3154], ["O", 0.2229, 0.7465, 0.7174], ["Ta", 0.2492, 0.1744, 0.6026], ["O", 0.0555, 0.7295, 0.4806], ["O", 0.733, 0.1327, 0.3558], ["O", 0.7977, 0.4112, 0.9216], ["Ta", 0.9985, 0.3292, 0.7205], ["O", 0.4234, 0.9385, 0.0986], ["O", 0.2146, 0.9484, 0.3398], ["Ta", 0.359, 0.9798, 0.4269], ["O", 0.5658, 0.5945, 0.7991], ["O", 0.5926, 0.4984, 0.1818], ["O", 0.3548, 0.537, 0.7031], ["O", 0.4428, 0.8277, 0.7445], ["O", 0.1135, 0.2652, 0.6219], ["O", 0.505, 0.7341, 0.9644], ["O", 0.6995, 0.5994, 0.9948], ["Hf", 0.1681, 0.6395, 0.0088], ["O", 0.6243, 0.7547, 0.1588], ["O", 0.4625, 0.5124, 0.9911], ["Ta", 0.5618, 0.7701, 0.8273], ["O", 0.9868, 0.1505, 0.3333], ["O", 0.8727, 0.9513, 0.2513], ["O", 0.1494, 0.0185, 0.6355], ["O", 0.0096, 0.9482, 0.4526], ["O", 0.018, 0.5972, 0.9409], ["O", 0.0681, 0.8084, 0.0261], ["O", 0.7059, 0.4893, 0.6191], ["O", 0.1601, 0.5351, 0.573]]}, "run_times": ["r²SCAN and HSE06 on the channel's crystal in our DFT code (8 atoms): 8 s on 16 vCPUs (Intel Xeon).", "melt, quench and vibrations of the glass with PET-MAD, 6 runs (102 atoms): 1,448 to 2,273 s each on 4 vCPUs (AMD EPYC).", "r²SCAN relaxation of the glass in our DFT code, 6 runs (102 atoms): 154 to 651 s each on 16 vCPUs (AMD EPYC, Intel Xeon).", "levels of the glass in our DFT code, once with HSE06 and twice with dielectric-dependent PBE0, 6 runs (102 atoms): 283 to 591 s each on 16 vCPUs (AMD EPYC, Intel Xeon).", "melt and quench of the insulator on the channel with PET-MAD, 10 runs (265 atoms): 803 to 2,076 s each on 16 vCPUs (AMD EPYC, Intel Xeon).", "r²SCAN relaxation of the stack in our DFT code, 10 runs (361 atoms): 167 to 781 s each on 16 vCPUs (AMD EPYC, Intel Xeon)."]}